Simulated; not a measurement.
{"series": "As in place of Ga at the dislocations of GaP", "what_changes": "the dislocation", "about": "These values are gathered from the members' own records, and the series may have further members that aren't given here. A pair of members is compared in the methods that have both. The methods disagree on it if two put it in opposite orders, each by more than any stated margin, and it's otherwise too close to tell if one is within that margin. Signs are counted likewise. A percentage is null where the mean size is within the margin. Agreement between methods doesn't show that they're right.", "quantities": [{"quantity": "the binding energy at the best place found, with the Fermi level at mid-gap unless a note says otherwise, in eV (positive for attraction)", "methods_and_checks": ["Plane-wave PAW DFT, on periodic arrays of dislocations 1 to 4 nm apart. r²SCAN relaxed the structures, and the other methods are single points. This kind of calculation missed its small check against measurements. In Si, r²SCAN binds neutral O 44% and neutral B 90% more strongly than measured, and neutral Au 53% more weakly, though measurements average over sites. A weaker check of sites, mostly against images of nitride alloys, passed with 9 of 10: in eight cases in GaN, AlN and diamond (four from one experiment) r²SCAN puts the solute on the observed side of the core, as its size alone would, and in GaN it picks the dislocation that gathers more Al, but not the one that gathers more Mg. Binding energies in other hosts, and the charge levels, are unchecked."], "members": [{"member": "90° Shockley partial (Ga core; double period)", "note": "Its charge is +2 at the core and +1 in the perfect crystal. Its record lists doubts."}, {"member": "90° Shockley partial (P core; double period)", "note": "Its charge is −2 at the core and +1 in the perfect crystal. In r²SCAN the clean cell would itself take up charge at that Fermi level, so the neutral line isn't the true reference there. Its record lists other doubts.", "r²SCAN": 2.14, "HSE06": 1.87, "dielectric-dependent r²SCAN hybrid": 2.1}, {"member": "30° Shockley partial (Ga core)", "note": "Its charge is +2 at the core and +1 in the perfect crystal. Its record lists doubts.", "r²SCAN": 1.43, "HSE06": 1.65, "dielectric-dependent r²SCAN hybrid": 1.56}, {"member": "30° Shockley partial (P core)", "note": "Its charge is 0 at the core and +1 in the perfect crystal.", "r²SCAN": 1.27, "HSE06": 1.23, "dielectric-dependent r²SCAN hybrid": 1.26}, {"member": "perfect 60° dislocation (Ga core)", "note": "Its charge is 0 at the core and +1 in the perfect crystal.", "r²SCAN": 2.93, "HSE06": 2.95, "dielectric-dependent r²SCAN hybrid": 3.01}, {"member": "perfect 60° dislocation (P core)", "note": "Its charge is +2 at the core and +1 in the perfect crystal. Its record lists doubts.", "r²SCAN": 1.31, "HSE06": 1.55, "dielectric-dependent r²SCAN hybrid": 1.43}, {"member": "Lomer edge dislocation (Ga core)", "note": "Its charge is +2 at the core and +1 in the perfect crystal. Its record lists doubts.", "r²SCAN": 1.96, "HSE06": 2.21, "dielectric-dependent r²SCAN hybrid": 2.11}, {"member": "Lomer edge dislocation (P core)", "note": "Its charge is 0 at the core and +1 in the perfect crystal. Its record lists doubts."}, {"member": "perfect screw dislocation (glide set)", "note": "Its charge is 0 at the core and +1 in the perfect crystal.", "r²SCAN": 1.53, "HSE06": 1.51, "dielectric-dependent r²SCAN hybrid": 1.53}]}]}